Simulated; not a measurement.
{"formula": "Pd2GeSi", "space_group": "P2_1/m", "property": "relaxed structure and formation energy", "method": {"name": "r²SCAN", "program": "dft", "known_error": "On alloys and other crystals with few anions or none in our tests, it missed measured formation enthalpies by 0.05 eV per atom and volumes by 1.5% on average. Its competing phases and elements may have used any of our builds. Put on one zero, their energies agreed within 0.13 meV per atom in nine of ten, but about one magnetic run in fifty ended in another state."}, "notes": ["A learned potential took the relaxation's first steps, and DFT finished it. No distortion of lower symmetry was looked for, except any that an order of spins or orbitals brings, so the crystal may be unstable against one.", "The hull is built from a list of measured and predicted phases of these elements, in the same method. Most of those were relaxed by a learned potential and then loosely by DFT, which in a few left the potential's cell as it was.", "In our tests the cohesive energies of 22 transition metals missed by 0.4 eV per atom on average, and a compound carries its elements' errors in proportion.", "The states at the Fermi level are averaged over about 0.1 eV.", "A label such as Pd1 counts that element's sites, in the structure's order.", "The formation energy is relative to fcc Pd (ferromagnetic in r²SCAN, unlike the real metal; the moments lower that metal by about 10 meV per Pd atom), diamond Ge and diamond Si.", "Our list of phases has no other structure of this formula, so none was compared."], "values": {"formation_energy_eV_per_atom": -0.464, "energy_above_hull_meV_per_atom": 48, "cohesive_energy_eV_per_atom": 4.65, "band_gap_eV": 0.0, "states_at_fermi_level_per_eV_per_atom": 0.25, "unenhanced_sommerfeld_coefficient_mJ_per_K2_per_mol_of_atoms": 0.6, "density_g_per_cm3": 8.42, "volume_Å3_per_atom": 15.47, "magnetic_order": "none", "dimensions_of_bonding": 3, "is_polar": false, "nearest_neighbours_Å": {"Pd–Si": 2.42, "Pd–Ge": 2.51}, "neighbours": {"Pd1": "3 Si (2 at 2.46 and 1 at 2.52 Å), 3 Ge (1 at 2.51 and 2 at 2.64 Å) and 4 Pd (1 at 2.88, 1 at 2.97 and 2 at 3.09 Å)", "Pd2": "3 Si (1 at 2.42 and 2 at 2.58 Å), 3 Ge (2 at 2.54 and 1 at 2.66 Å) and 4 Pd (2 at 2.86, 1 at 2.88 and 1 at 2.97 Å)", "Ge": "6 Pd at 2.51 to 2.66 Å and 2 Ge at 2.87 Å", "Si": "6 Pd at 2.42 to 2.58 Å and 2 Si at 2.86 Å"}, "shortest_distances_of_other_pairs_Å": {"Ge–Si": 3.58}, "lowest_mixture_of_other_formulas": [{"formula": "Pd2Si", "space_group": "P-62m", "share_of_atoms": 0.75, "formation_energy_eV_per_atom": -0.683, "structure_is_from": "the Materials Project"}, {"formula": "Ge", "share_of_atoms": 0.25}], "energy_above_that_mixture_meV_per_atom": 48}, "structure": {"cell": {"a": 5.667, "b": 3.506, "c": 6.228, "beta": 90.1}, "sites": [["Pd", "2e", 0.001, 0.25, 0.2038], ["Pd", "2e", 0.4933, 0.25, 0.3187], ["Ge", "2e", 0.3185, 0.25, 0.9227], ["Si", "2e", 0.8178, 0.25, 0.5723]], "relaxed_in": "r²SCAN", "before_relaxation": {"source": "a calculated one from the Open Quantum Materials Database", "space_group": "P2_1/m", "cell": {"a": 5.77, "b": 3.468, "c": 6.344, "beta": 90.08}, "sites": [["Pd", "2e", 0.0015, 0.25, 0.2045], ["Pd", "2e", 0.492, 0.25, 0.3191], ["Ge", "2e", 0.3175, 0.25, 0.9255], ["Si", "2e", 0.8168, 0.25, 0.5691]]}}, "notes_on_the_results": {"notes": ["The relaxed crystal is itself among the listed phases, one from OQMD.", "No lower state came from starting with parallel spins."]}, "run_times": {"relaxation_and_ground_state": ["The learned potential PET-MAD, first guess at the structure, which DFT may not use (8 atoms): 11 s on 4 vCPUs (AMD EPYC).", "r²SCAN single point, 4 runs (8 atoms): from 8 s (240 k-points, light settings) to 19 s (240 k-points, spin-polarised, light settings) on 4 vCPUs (AMD EPYC), summing to 56 s.", "r²SCAN single point (8 atoms, 672 k-points): 9 s on 16 vCPUs (AMD EPYC).", "r²SCAN relaxation, 2 runs (8 atoms): 12 s (288 k-points, 6 steps) and 21 s (672 k-points, 7 steps) on 16 vCPUs (AMD EPYC).", "r²SCAN single point with band energies (8 atoms, 360 k-points, bands at 486 k-points): 12 s on 16 vCPUs (AMD EPYC).", "Together these used 19 vCPU-minutes."]}}